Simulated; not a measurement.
{"formula": "Na3Fe(PO4)2", "space_group": "C2/c", "property": "band gap and magnetic moments under pressure", "method": {"name": "r²SCAN+U (U = 2.5 eV on Fe), from cells of slightly less and more volume with the shape and atoms relaxed, at 0 K", "program": "dft", "known_error": "In our tests of r²SCAN on nine mostly stiff crystals without moments, the gap's dE/d ln V was on average 1.0 eV from the measured one and its dE/dP 7 meV per GPa, though a soft crystal's error per GPa can be many times that, and those tests say nothing of a magnet's slopes."}, "notes": ["The remaining notes are on the crystal's structure and ground state.", "In our tests on oxides, the gap in r²SCAN with a U missed measured ones by 0.5 eV on average, and was about as often too wide as too narrow.", "r²SCAN+U can choose the wrong magnetic order, or give one to a crystal that really has none."], "structure": {"cell": {"a": 9.087, "b": 5.032, "c": 13.806, "beta": 91.54}, "sites": [["Na", "4e", 0, 0.0514, 0.25], ["Na", "8f", 0.1694, 0.4554, 0.633], ["Fe", "4a", 0, 0, 0], ["P", "8f", 0.1692, 0.4782, 0.8865], ["O", "8f", 0.0759, 0.2185, 0.8839], ["O", "8f", 0.1105, 0.3298, 0.4634], ["O", "8f", 0.1669, 0.3851, 0.2888], ["O", "8f", 0.1698, 0.1029, 0.0858]], "relaxed_in": "r²SCAN+U (U = 2.5 eV on Fe)", "starting_structure": "a calculated one from the Materials Project"}, "values": {"gap_slope_with_pressure_meV_per_GPa": 23.3, "gap_slope_with_log_volume_eV": -1.91, "least_direct_gap_slope_with_log_volume_eV": -1.9, "log_moment_slope_with_log_volume": 0.01, "hydrostatic_bulk_modulus_GPa": 82.2}, "ground_state": {"method": "r²SCAN+U", "program": "dft", "energy_above_hull_meV_per_atom": 0, "band_gap_eV": 2.72, "magnetic_order": "antiferromagnetic"}, "notes_on_the_results": {"notes": ["With 2% less and more volume (steps of 0.02 in ln V), and the shape and atoms relaxed, in the same magnetic order, the pressure changes by +1.73 and −1.56 GPa, which is a bulk modulus of 82.2 GPa. Each 1% of volume changes a by 0.29%, b by 0.21% and c by 0.51%, and the angles too.", "The r²SCAN+U gap changes by +38 meV when squeezed and by −39 meV when stretched, so dE/d ln V is −1.91 eV and dE/dP is 23.3 meV per GPa.", "The gap stays direct, so the least direct gap has nearly the same slope.", "The integral of the spin density's size, which is 0.35 μB per atom, changes by −0.01% when squeezed and by +0.01% when stretched, so d ln m/d ln V is 0.01."]}, "run_times": {"this_property": ["r²SCAN+U relaxation in a fixed cell, 7 runs (56 atoms, 60 k-points, spin-polarised): from 43 s (2 steps) to 96 s (6 steps) on 16 vCPUs (AMD EPYC), summing to 8.2 min.", "r²SCAN+U single point with band energies, 3 runs (56 atoms, 60 k-points, bands at 32 k-points, spin-polarised): 50 to 60 s each on 16 vCPUs (AMD EPYC), summing to 2.7 min.", "Together these used 2.9 vCPU-hours."]}}